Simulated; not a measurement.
{"formula": "RbK2LaF6", "space_group": "R3", "property": "Bader charges", "method": {"name": "r²SCAN, with Bader's analysis of the density", "program": "our DFT code", "known_error": "In our tests on over 100 crystals, our DFT code's and VASP's mean charges of an element differed by 0.01 e in the median, and by about 0.3 e at most, in perchlorates, where our DFT code's match a calculation with all the electrons."}, "notes": ["A Bader charge is not an oxidation state: in a salt it's usually smaller, and in an alloy it also counts how the atoms share the space.", "Our own script averages the atoms' charges, and gives any maximum of the density on a bond between two like atoms of a non-metal or metalloid to those atoms.", "The remaining notes are on the crystal's structure and ground state.", "The gap of a halide in r²SCAN is typically 25 to 35% too narrow, by our tests."], "structure": {"cell": {"a": 6.635, "c": 16.968}, "sites": [["Rb", "3a", 0, 0, 0], ["K", "3a", 0, 0, 0.217], ["K", "3a", 0, 0, 0.7238], ["La", "3a", 0, 0, 0.5088], ["F", "9b", 0.0383, 0.7045, 0.1147], ["F", "9b", 0.0747, 0.4005, 0.2674]], "relaxed_in": "r²SCAN", "starting_structure": "a calculated one from the Alexandria database"}, "values": {"mean_charges_e": {"Rb": 0.91, "K": 0.89, "La": 2.31, "F": -0.83}, "mean_basin_volumes_Å3": {"Rb": 27.0, "K": 20.2, "La": 19.9, "F": 19.3}}, "ground_state": {"method": "r²SCAN", "program": "our DFT code", "energy_above_hull_meV_per_atom": 63, "magnetic_order": "none"}, "notes_on_the_results": {"notes": ["The basins leave out 6% of the cell, where the density is under 0.001 electrons per bohr³."]}, "run_times": {"this_property": ["Our DFT code, r²SCAN single point with Bader charges (10 atoms, 6×6×6 k-mesh): 19 s on 4 vCPUs (Intel Xeon)."]}}